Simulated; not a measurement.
{"material": "amorphous SiO₂/largely crystalline HfO₂ with an oxide layer of 50% Ga and 50% Li", "family": "dipole layers between amorphous silica and largely crystalline hafnia", "design": {"dopant": "Li", "codopant": "Ga", "share": 50}, "added_cations_1e14_per_cm2": {"Ga": 3.63, "Li": 3.63}, "method": "Learned potentials made this structure. NEP89 quenched the two films, and PET-MAD relaxed them, and then, with every mass set to 25 u, melted the middle of the stack at 5000 K, held it at 3200 K for 4.5 ps, cooled it to 1400 K in 9 ps and then to 100 K, and relaxed it. r²SCAN at 500 eV (PAW, Γ point, dipole correction) then relaxed it for up to 12 steps, towards 0.12 eV/Å. Atoms tagged 0 stayed where the potentials put them, and those tagged 2 moved as one body. The undoped stacks' and crystalline oxides' values were calculated beforehand in the DFT code, with the same PAW files. A threshold shift is the vacuum step of a blank, which is the same stack with a layer of HfO₂, less this stack's.", "check_against_measurements": "This method missed its check: for six elements, differences between mean shifts were 0.32 V off, where 0.25 was allowed and predicting no change gives 0.44. That supports a large change's direction, and not its size. The other quantities are unchecked. No measured shift was compared for Ga. No measured shift was compared for Li.", "limits": "There is no silicon channel, gate metal or fixed charge, and the layer was put at the interface by hand. The potentials have no explicit long-range electrostatics. PET-MAD's energies favour large dipoles more than r²SCAN's do, so it probably exaggerates differences between layers. The slab's free faces can set its gap. The melt's height is fixed by an assumed volume for each oxide, which the added thickness mostly repeats.", "note": "This is one small glass. Its step scatters from glass to glass by 0.6 to 1.2 V, depending on the layer, so only the mean of many is a prediction. A state's shares are as the DFT code divides it among the atoms, and another division would give other shares.", "zero_of_the_shifts": "The blank only adds HfO₂ to HfO₂, which should shift nothing, yet its vacuum step lies 0.26 ± 0.05 V from that of the stack with no layer, for an unknown cause. So the zero of these shifts is unsure by about that much, and those from the blank were mostly more negative than the measured ones.", "threshold_shift_of_all_cells_V": {"mean": -0.603, "standard_error": 0.082, "cells": 127, "mean_from_the_stack_with_no_layer": -0.336}, "r2SCAN": {"vacuum_step_hafnia_less_silica_eV": 0.087, "slab_gap_eV": 4.14, "highest_filled_state_shares": {"Si": 0.0, "O": 0.95, "Hf": 0.05, "Li": 0.0, "Ga": 0.0}, "lowest_empty_state_shares": {"Si": 0.19, "O": 0.66, "Hf": 0.02, "Li": 0.05, "Ga": 0.08}, "threshold_shift_V": -1.928, "largest_force_left_eV_per_angstrom": 0.122, "dopants": {"Ga": {"effective_coordination_number": 4.38, "oxygen_bond_angstrom": 1.887, "share_of_its_oxygens_on_Si": 0.59, "share_of_its_oxygens_on_Hf": 0.53}, "Li": {"effective_coordination_number": 3.03, "oxygen_bond_angstrom": 2.01, "share_of_its_oxygens_on_Si": 0.92, "share_of_its_oxygens_on_Hf": 0.15}}, "Si_O_Si_bridges": 40, "oxygens_on_one_Si": 16, "O_O_bonds": 0}, "structure_from_the_learned_potentials": {"cell_angstrom": [10.5, 10.5, 28.0], "elements": "Si O O O O Si Si O O O Si O Si O O Si Si O Si Si O O O O O O O Si O O Si O O O O O O O Si O Si Si O O Si O Si O O O O Si O O O O Si O O O Si O O Si O O Si O O Si Si Si O O O O Hf O O Hf Hf O O O O O Hf O O O O O Hf O O O Hf O O O O O O Hf O O Hf Hf Hf O O O O O Hf O O Hf Hf Hf O O Hf O O Hf O O O O Hf Hf O O Hf O Hf O Hf Hf O Hf Hf O O O Li O O Li Li Ga Ga Ga O O O Li Ga O", "tags": "1111101001001000110101010100110100111100100110101001001000011110010110111121112112111211121211222122111121221212211111122222212121221122221222221111111111111111", "positions_angstrom": [[9.027, 0.723, 14.633], [4.608, 8.31, 12.332], [2.416, 9.167, 13.658], [7.038, 9.395, 12.134], [0.099, 0.043, 14.821], [1.683, 9.349, 5.967], [9.46, 6.298, 9.59], [3.358, 4.165, 8.563], [4.925, 0.256, 5.724], [8.747, 6.905, 10.893], [9.61, 0.079, 6.151], [5.833, 0.377, 8.191], [4.488, 3.626, 14.066], [0.012, 7.313, 8.843], [5.95, 8.423, 5.395], [5.747, 9.278, 8.461], [7.732, 2.076, 10.029], [3.981, 3.106, 12.589], [7.364, 8.308, 6.239], [4.693, 0.849, 15.238], [2.105, 6.207, 7.81], [2.301, 5.733, 13.179], [8.967, 1.576, 5.973], [8.821, 0.892, 12.977], [4.511, 8.769, 7.516], [5.638, 8.778, 9.982], [7.072, 8.589, 7.822], [4.584, 9.181, 5.922], [8.137, 0.555, 10.499], [1.808, 0.814, 12.315], [1.116, 0.447, 8.272], [5.359, 2.288, 14.658], [8.209, 4.13, 6.663], [3.106, 8.949, 5.244], [9.308, 6.807, 13.475], [1.88, 5.176, 10.535], [6.186, 2.495, 10.241], [4.837, 0.311, 11.542], [8.014, 2.541, 6.895], [8.266, 6.064, 8.564], [9.623, 7.529, 12.119], [0.682, 6.831, 7.438], [0.907, 7.991, 6.36], [9.603, 9.153, 11.953], [5.539, 9.398, 11.532], [1.533, 2.036, 8.257], [8.387, 10.277, 11.916], [8.243, 2.182, 8.467], [10.058, 4.803, 9.706], [2.145, 10.183, 7.279], [6.48, 2.259, 6.487], [1.718, 1.377, 10.848], [10.131, 0.107, 7.709], [10.202, 5.732, 6.782], [8.781, 2.125, 15.299], [7.892, 6.78, 6.07], [8.597, 5.654, 7.014], [3.987, 2.076, 7.297], [8.492, 9.428, 5.831], [8.588, 3.105, 10.971], [1.266, 5.637, 11.978], [3.912, 6.343, 9.756], [0.629, 2.53, 10.69], [5.31, 1.259, 6.928], [0.48, 10.253, 5.273], [3.186, 1.982, 10.105], [3.064, 2.584, 8.495], [1.315, 0.102, 9.86], [4.873, 9.942, 14.375], [2.675, 5.5, 9.13], [3.948, 8.702, 13.842], [10.071, 3.717, 10.919], [3.746, 8.002, 18.756], [5.464, 0.535, 16.638], [2.034, 9.335, 20.942], [9.119, 10.028, 17.239], [9.178, 6.064, 15.313], [5.604, 7.993, 16.758], [9.033, 9.335, 20.941], [7.399, 8.851, 16.46], [2.194, 6.845, 18.714], [3.784, 9.009, 22.755], [3.789, 5.404, 19.092], [0.33, 4.771, 15.45], [0.296, 0.162, 19.221], [2.03, 1.362, 20.741], [0.578, 4.159, 17.419], [0.457, 5.357, 19.097], [7.493, 4.843, 15.551], [5.533, 4.083, 20.941], [7.596, 2.44, 18.183], [9.034, 4.087, 20.944], [5.472, 7.02, 18.564], [7.952, 10.053, 14.966], [3.783, 1.316, 22.695], [0.282, 6.568, 22.706], [3.785, 10.448, 21.225], [0.686, 7.176, 11.715], [7.284, 6.567, 22.701], [2.034, 4.087, 20.94], [7.408, 7.902, 18.535], [7.188, 0.127, 19.111], [3.79, 0.578, 19.03], [5.624, 1.302, 18.511], [0.286, 3.757, 22.754], [5.389, 5.505, 17.064], [5.533, 7.863, 22.331], [0.282, 10.45, 21.226], [7.097, 4.205, 17.493], [7.282, 3.757, 22.756], [2.352, 3.064, 17.767], [0.282, 9.011, 22.754], [9.031, 1.363, 20.744], [5.233, 3.16, 17.794], [5.713, 6.321, 15.23], [4.034, 7.299, 14.624], [3.473, 4.237, 15.231], [9.029, 1.019, 18.563], [9.088, 6.776, 18.628], [9.033, 7.863, 22.332], [9.034, 6.614, 20.747], [3.785, 6.567, 22.703], [5.533, 2.611, 22.331], [5.531, 1.362, 20.745], [0.283, 1.317, 22.698], [1.912, 1.137, 18.45], [7.282, 9.008, 22.756], [2.287, 5.623, 17.02], [5.531, 6.61, 20.747], [5.518, 4.855, 13.798], [9.033, 2.612, 22.33], [2.032, 7.864, 22.335], [9.124, 5.116, 17.405], [7.213, 5.417, 19.082], [0.284, 5.202, 21.232], [5.534, 9.333, 20.939], [3.784, 5.201, 21.23], [7.284, 1.316, 22.702], [0.315, 8.988, 16.571], [7.284, 5.199, 21.229], [2.032, 6.614, 20.75], [2.034, 2.612, 22.327], [7.285, 10.45, 21.228], [3.783, 3.758, 22.755], [9.065, 7.591, 16.63], [1.756, 10.205, 17.081], [3.942, 6.367, 11.759], [3.1, 1.178, 15.143], [0.034, 4.578, 12.219], [5.601, 6.722, 9.459], [1.364, 9.167, 11.988], [1.962, 5.837, 15.077], [3.755, 4.282, 17.418], [4.78, 2.098, 11.325], [0.844, 7.368, 15.453], [7.296, 7.397, 14.959], [0.418, 7.864, 18.355], [7.429, 3.132, 14.575], [1.821, 0.364, 14.16], [10.469, 2.356, 17.97]]}, "structure_after_r2SCAN": {"cell_angstrom": [10.5, 10.5, 28.0], "elements": "Si O O O O Si Si O O O Si O Si O O Si Si O Si Si O O O O O O O Si O O Si O O O O O O O Si O Si Si O O Si O Si O O O O Si O O O O Si O O O Si O O Si O O Si O O Si Si Si O O O O Hf O O Hf Hf O O O O O Hf O O O O O Hf O O O Hf O O O O O O Hf O O Hf Hf Hf O O O O O Hf O O Hf Hf Hf O O Hf O O Hf O O O O Hf Hf O O Hf O Hf O Hf Hf O Hf Hf O O O Li O O Li Li Ga Ga Ga O O O Li Ga O", "tags": "1111101001001000110101010100110100111100100110101001001000011110010110111121112112111211121211222122111121221212211111122222212121221122221222221111111111111111", "positions_angstrom": [[9.233, 0.467, 14.614], [4.851, 8.142, 12.287], [2.627, 9.115, 13.423], [7.148, 9.468, 12.061], [0.31, -0.078, 14.711], [1.683, 9.349, 5.967], [9.462, 6.302, 9.591], [3.358, 4.165, 8.563], [4.925, 0.256, 5.724], [8.845, 6.91, 10.942], [9.61, 0.079, 6.151], [5.833, 0.377, 8.191], [4.869, 3.525, 13.765], [0.012, 7.313, 8.843], [5.95, 8.423, 5.395], [5.747, 9.278, 8.461], [7.796, 2.08, 10.038], [4.037, 3.066, 12.438], [7.364, 8.308, 6.239], [4.955, 0.782, 14.928], [2.105, 6.207, 7.81], [2.405, 5.685, 13.106], [8.967, 1.576, 5.973], [8.934, 0.935, 13.013], [4.511, 8.769, 7.516], [5.703, 8.745, 9.962], [7.072, 8.589, 7.822], [4.584, 9.181, 5.922], [8.321, 0.605, 10.498], [1.861, 0.818, 12.282], [1.116, 0.447, 8.272], [5.74, 2.102, 14.152], [8.209, 4.13, 6.663], [3.106, 8.949, 5.244], [9.684, 6.922, 13.496], [1.872, 5.07, 10.494], [6.233, 2.387, 10.24], [4.799, 0.178, 11.492], [8.014, 2.541, 6.895], [8.266, 6.064, 8.564], [9.811, 7.588, 12.085], [0.682, 6.831, 7.438], [0.907, 7.991, 6.36], [9.738, 9.204, 11.889], [5.643, 9.338, 11.513], [1.533, 2.036, 8.257], [8.521, 10.322, 11.913], [8.243, 2.182, 8.467], [10.06, 4.802, 9.674], [2.145, 10.183, 7.279], [6.48, 2.259, 6.487], [1.724, 1.379, 10.832], [10.131, 0.107, 7.709], [10.202, 5.732, 6.782], [8.907, 1.708, 15.553], [7.892, 6.78, 6.07], [8.597, 5.654, 7.014], [3.987, 2.076, 7.297], [8.492, 9.428, 5.831], [8.598, 3.159, 10.974], [1.339, 5.639, 11.922], [3.878, 6.34, 9.787], [0.62, 2.525, 10.683], [5.31, 1.259, 6.928], [0.48, 10.253, 5.273], [3.197, 1.943, 10.068], [3.064, 2.584, 8.495], [1.319, 0.093, 9.851], [5.067, 9.789, 14.229], [2.675, 5.5, 9.13], [4.106, 8.572, 13.72], [10.096, 3.74, 10.908], [3.962, 7.899, 18.467], [5.716, 0.576, 16.329], [2.279, 9.198, 20.628], [9.247, 9.835, 16.981], [9.134, 5.771, 15.061], [5.812, 7.884, 16.468], [9.278, 9.198, 20.626], [7.672, 8.556, 16.185], [2.434, 6.73, 18.398], [4.029, 8.872, 22.441], [3.984, 5.286, 18.796], [0.545, 4.928, 15.188], [0.518, 0.001, 18.824], [2.275, 1.226, 20.426], [0.817, 4.067, 17.089], [0.673, 5.212, 18.74], [7.518, 4.437, 15.249], [5.778, 3.947, 20.626], [7.772, 2.365, 18.171], [9.279, 3.95, 20.63], [5.711, 6.953, 18.311], [8.205, 9.716, 14.659], [4.028, 1.18, 22.381], [0.527, 6.432, 22.391], [4.03, 10.311, 20.91], [0.843, 7.195, 11.593], [7.529, 6.43, 22.386], [2.28, 3.95, 20.625], [7.67, 7.747, 18.22], [7.427, -0.028, 18.795], [4.021, 0.46, 18.748], [5.86, 1.166, 18.258], [0.531, 3.62, 22.44], [5.677, 5.423, 16.926], [5.778, 7.726, 22.016], [0.528, 10.313, 20.911], [7.282, 4.028, 17.294], [7.527, 3.621, 22.442], [2.586, 2.984, 17.426], [0.528, 8.874, 22.44], [9.276, 1.227, 20.43], [5.446, 3.036, 17.614], [5.746, 6.046, 15.013], [4.1, 7.152, 14.507], [4.272, 4.151, 15.149], [9.228, 0.941, 18.192], [9.321, 6.575, 18.323], [9.278, 7.727, 22.017], [9.28, 6.478, 20.432], [4.03, 6.43, 22.388], [5.778, 2.475, 22.016], [5.776, 1.226, 20.43], [0.528, 1.18, 22.383], [2.156, 1.127, 18.21], [7.527, 8.872, 22.441], [2.564, 5.492, 16.687], [5.776, 6.474, 20.433], [5.639, 4.895, 13.249], [9.278, 2.475, 22.016], [2.278, 7.728, 22.02], [9.274, 4.889, 17.059], [7.504, 5.301, 18.818], [0.529, 5.065, 20.917], [5.779, 9.197, 20.624], [4.029, 5.064, 20.915], [7.529, 1.179, 22.387], [0.613, 9.046, 16.649], [7.529, 5.062, 20.915], [2.277, 6.478, 20.436], [2.279, 2.475, 22.012], [7.53, 10.313, 20.913], [4.028, 3.621, 22.44], [9.392, 7.338, 16.326], [2.086, 10.346, 16.73], [4.212, 5.853, 12.069], [3.404, 1.224, 14.794], [0.062, 4.622, 12.198], [5.553, 6.758, 9.67], [1.604, 9.176, 11.778], [2.093, 6.138, 14.926], [4.025, 4.159, 17.155], [4.8, 1.955, 11.249], [1.534, 7.724, 15.578], [7.438, 7.004, 14.754], [0.618, 7.745, 18.266], [7.651, 2.627, 14.514], [2.035, 0.259, 14.095], [10.72, 2.297, 17.738]]}, "run_times": ["melt and quench of 2 cells with the learned potential PET-MAD, 64 runs (160 atoms): 3,092 to 6,317 s each on 4 vCPUs (AMD EPYC, Intel Xeon).", "r²SCAN relaxation, 128 runs (160 atoms): 94 to 675 s each on 16 vCPUs (AMD EPYC, Intel Xeon).", "HSE06 single point, 4 runs (160 atoms): 408 to 799 s each on 16 vCPUs (AMD EPYC, Intel Xeon)."]}